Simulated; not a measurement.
{"formula": "NaInS2", "space_group": "R-3m", "property": "orbital make-up of the electronic states", "method": {"name": "r²SCAN, with Löwdin's projections of the states", "program": "our DFT code", "known_error": "In our tests on 61 crystals, our DFT code and VASP agreed within 0.05 eV on a centre and 1 point on a share nine times in ten, but another choice of orbitals often changes a share by 10 to 60% of itself, and typically moves a centre by 0.1 eV, or by 0.3 for an early metal's d and 0.7 for a metal's p."}, "notes": ["Our DFT code projects the states on free atoms' orbitals, made orthogonal by Löwdin's method, and our own script averages over energy, so counts and shares are approximate.", "A shell's centre is the mean energy of the middle 80% of its filled states, over all its element's atoms, and its marks are the means around their 10% and 90% points. Its count includes its share of the bonds, so a formally empty shell has one too.", "Energies are from the valence-band top, and states are counted down to −17 eV. A shell may have gaps between its marks, so its centre is a mean and needn't be a level. Weight in a distant band can pull a mark far out, and the centre too.", "The shares of the highest filled and the lowest empty state are means over any states that are degenerate with them. Those within 0.3 eV can differ, since a flatter band nearby can outweigh that state.", "The rest of the states lies in shells that aren't named, such as most elements' outer s, or in no orbital, as between the atoms. Most metals' empty p shells aren't projected on, so their neighbours' counts and shares take in part of that weight.", "These states are calculated without spin–orbit coupling, which would split In 5p.", "The remaining notes are on the crystal's structure and ground state.", "The gap in r²SCAN is typically 20 to 30% too narrow, by our tests."], "caution": "The crystal's structure or ground state is in some doubt; see the notes after the results.", "values": {"filled_shells": {"In 5s": {"electrons_per_atom": 0.9, "centre_eV": -5.43, "lower_mark_eV": -12.2, "upper_mark_eV": -3.8}, "In 5p": {"electrons_per_atom": 1.5, "centre_eV": null, "lower_mark_eV": null, "upper_mark_eV": -1.4}, "S 3p": {"electrons_per_atom": 4.9, "centre_eV": -1.64, "lower_mark_eV": -4.2, "upper_mark_eV": -0.3}}, "shares_within_0.3_eV_of_the_valence_band_top_percent": {"S 3p": 97, "In 5p": 1, "the rest": 2}, "shares_within_0.3_eV_of_the_conduction_band_bottom_percent": {"In 5s": 48, "S 3p": 27, "the rest": 24}, "shares_of_the_highest_filled_state_percent": {"S 3p": 98, "the rest": 2}, "shares_of_the_lowest_empty_state_percent": {"In 5s": 48, "S 3p": 25, "the rest": 27}}, "structure": {"cell": {"a": 3.822, "c": 19.915}, "sites": [["Na", "3a", 0, 0, 0], ["In", "3b", 0, 0, 0.5], ["S", "6c", 0, 0, 0.24]], "relaxed_in": "r²SCAN", "starting_structure": "a measured one from the Crystallography Open Database"}, "ground_state": {"method": "r²SCAN", "program": "our DFT code", "energy_above_hull_meV_per_atom": 0, "magnetic_order": "none"}, "notes_on_the_results": {"notes": ["Part of In 5p lies far down, among the s bands, which pull its lower mark down to −12.1 eV, and can pull its centre too, which comes out at −5.57 eV, so neither is given as a value.", "The remaining notes are on the crystal's structure and ground state.", "Learned potentials relaxed some other structures of this formula and put them higher, and DFT didn't calculate them, so one may still be lower."]}, "run_times": {"this_property": ["Our DFT code, r²SCAN single point with density of states (4 atoms, 8×8×8 k-mesh, 17×17×17 k-mesh for the density of states): 23 s on 4 vCPUs (AMD EPYC)."]}}